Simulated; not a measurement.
{"formula": "ScSn", "space_group": "Cmcm", "property": "electric field gradients and quadrupole couplings", "method": {"name": "r²SCAN", "program": "dft", "known_error": "In our tests on 74 crystals, 83 quadrupole couplings of various elements lay typically 10% from the measured ones, and within 25% four times in five, though small ones can be far off."}, "notes": ["The gradients are for atoms at rest. Vzz is the tensor's principal value of largest size. A coupling is the size of eQVzz/h, for the isotope's tabulated quadrupole moment Q (Stone, IAEA, INDC(NDS)-0833, 2021).", "Spin–orbit coupling is left out, which can move the gradients at and beside Sn. In our tests it moved some heavy elements' by next to nothing, and Bi's in Bi₂Se₃ by over half."], "caution": "Some of these results are doubtful; see the notes after them.", "values": {"sites": {"Sc": {"Vzz_1e21_V_per_m2": -0.19, "asymmetry": 0.18, "Vzz_axis": "along c", "isotope": "45Sc", "quadrupole_coupling_size_MHz": 0.998, "highest_NQR_line_MHz": 0.213}, "Sn": {"Vzz_1e21_V_per_m2": -11.9, "asymmetry": 0.57}}}, "structure": {"cell": {"a": 4.251, "b": 10.821, "c": 4.129}, "sites": [["Sc", "4c", 0, 0.1292, 0.25], ["Sn", "4c", 0, 0.4004, 0.25]], "relaxed_in": "r²SCAN", "starting_structure": "a calculated one from the Open Quantum Materials Database"}, "ground_state": {"method": "r²SCAN", "program": "dft", "energy_above_hull_meV_per_atom": 35, "magnetic_order": "none"}, "notes_on_the_results": {"notes": ["At Sn, a coarser mesh of k-points may change the gradient by up to a quarter, or by 0.04 × 10²¹ V/m² where it is small.", "The remaining notes are on the crystal's structure and ground state.", "The crystal lies 35 meV per atom above another structure of this formula, one built by analogy with a form of ScPb, in space group I4_1/amd."]}, "run_times": {"this_property": ["r²SCAN single point with electric field gradients, 2 runs (4 atoms): 16 s (4,000 k-points) and 25 s (10,752 k-points) on 16 vCPUs (Intel Xeon)."]}}